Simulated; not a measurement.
{"title": "Selective deposition: binding and first reactions of HfCl₄ [hafnium tetrachloride] on bare β-Mo₂N(001)", "notation": "A star marks what is bound to the surface.", "series": [{"series": "Selective deposition: HfCl₄ [hafnium tetrachloride] on each surface", "what_changes": "the surface"}, {"series": "Selective deposition: each precursor on bare β-Mo₂N(001)", "what_changes": "the precursor"}], "method": {"slab": "The slab was cut from the bulk crystal, with 4 atomic layers. The lowest 2 are held at the bulk's places. The best arrangements from annealing with the learned potential PET-MAD-S were at most 0.01 eV lower in DFT. For this record DFT relaxed all but the 48 held atoms of the slab's 96 (Mo₆₄N₃₂), in a periodic cell of 12.01 by 12.01 Å at 90° (1.44 nm²) that is 25 Å high.", "dft": "Plane-wave PAW DFT, with a cutoff of 510 eV (around which the plane waves fade out), a 3×3 mesh of k-points centred on Γ, Gaussian smearing of 0.2 eV and a dipole correction. Each gas is one molecule in a box, at the same cutoff. Structures were converged on r²SCAN+rVV10's own forces, to 0.03 eV/Å unless a doubt says otherwise, by our optimiser, in which a learned potential only chooses the next point. Each energy is then a single point with a search for lower electronic states, magnetic ones included. The values in optB88-vdW, rev-vdW-DF2 and RPBE are such single points on r²SCAN+rVV10's structures, and not those methods' own minima or saddles. RPBE has no dispersion term, so can put a state that dispersion binds, as it does a large adsorbed molecule, far too high.", "search_for_poses": "Poses of the whole molecule were proposed by the learned potential PET-MAD-S 1.6.0 and another learned potential, from 208 starts and by brief heating. DFT relaxed 6 of the lowest. The bound state is the lowest that stayed whole, of those and of the reactions' own starts, and a lower one may exist.", "search_for_reactions": "The sorts of reaction were chosen by rule, from the molecule's groups and the face's sites. Each was searched with the potential PET-MAD (PET-MAD-S 1.6, learned from r²SCAN without spin), with D3(BJ) added, from many docked starts at a few sites of each kind and from the lowest poses, by climbing from half-made bonds and by driving them. DFT followed the likeliest paths of the likeliest sorts, going by their tops and by how firmly their products are held. A product is its own path's, and a lower one may lie at another site. A saddle has a negative curvature in DFT, and was followed down on both sides. No barrier was searched for between the gas, the bound state and a path's own start. A lower path, or another reaction altogether, may exist.", "warnings": "The optimiser's points go through the program's interface for dynamics, which can warn of a trajectory's energy whenever the search jumps to an unrelated structure. A real change of electronic state at a given structure shows against its single point, and is then listed as a doubt.", "states": "All of these are r²SCAN+rVV10's, unless a key names another method. An atom's number is its place in the cell, and a bonded neighbour is any atom within about 1.3 times the sum of the covalent radii, which at a saddle can be a mere contact. Energies count from the surface before the step, with any arriving gas far away. An imaginary wavenumber is from DFT's curvature along a direction that the optimiser's model gave, so its size is a lower limit. Atoms' moments are Hirshfeld's. Where a molecule has no bound empty level, its LUMO is a state of its box. A d band's centre is taken from 10 eV below the Fermi level to 5 eV above. The dipole is the whole cell's, and is positive where its positive end is on top. Lists of vibrations hold the other atoms still, and so can give a smaller imaginary one. Positions are those of the molecule and the atoms that hold it, with the vacuum along +z."}, "known_errors": ["This method's transition states missed our check against measurements: r²SCAN+rVV10 put 18 of 19, mostly of small molecules on silicon and metals, lower against the gas than experiments do, and was off by 0.38 eV on average (76% of their mean size, or 3.7 decades in a rate at 250 °C), and rev-vdW-DF2 by 0.30 eV (59%). A second check judged r²SCAN+rVV10's mean errors by pass marks that we fixed beforehand. Its measurements are mostly of small molecules, and its desorptions mostly of weakly bound ones, near 200 K. The 55 free-energy barriers to desorption from metals were 22% off, mostly too high, which passes, but is no better than guessing one value for all (rev-vdW-DF2 was 30% off, mostly too low, and misses). Without Au and Ag r²SCAN+rVV10's error is 32%, which would miss. The 31 on bare oxides and graphite were 18% off, which passes (rev-vdW-DF2 was 29% off, and misses). The 20 prefactors of desorption were 1.5 decades off, mostly too high, which only just passes, but is no better than guessing one value for all. The 16 free-energy barriers to a first reaction on metals were 26% off, mostly too low, which misses (rev-vdW-DF2 was 26% off, mostly too low, and misses). The 14 free-energy barriers to a layer's decomposition on metals were 51% off, mostly too high, which misses, and is no better than guessing one value for all (rev-vdW-DF2 was 50% off, and misses). The worst was four times too high, in a perfect layer that left its fragments no free site, and 3 more layers gave no value. The 10 chances that a precursor reacts at a collision were 4.2 decades off, too high in 8, which misses, and is no better than guessing one value for all (rev-vdW-DF2 was 4.0 decades off, too high in 8, and misses). About half of those references are our estimates from the dose that saturates a face, whereas the calculation is for its best site. The 12 chances that H₂ or CH₄ reacts at a collision with a metal were 1.6 decades off, too high in 12, which passes (rev-vdW-DF2 was 1.0 decades off, too high in 10, and passes). The 43 full layers' densities were 27% off, which misses. On metals the outcome was right for 42 of 43 molecules that react on heating, and 18 of 27 that leave whole, which misses. Another 5 of its slowest cases hadn't ended. No rate was checked for a precursor of Mo, Ru or Hf, on a native oxide, or for any precursor on a layer.", "In r²SCAN+rVV10, 39 bound states moved by 0.02 eV on average (1% of the binding), and by 0.2 eV at most. The tops of 34 fastest reactions moved by 0.11 eV (11% of the barrier): four were lower by 0.1 to 0.5 eV, and three were higher, the worst by 0.8 and 1.2 eV. Once a slower reaction's top fell by 0.5 eV, which made it the fastest. Both searches share their potentials and their rules for sites, so they can miss the same path.", "Outside the rates, energies are electronic ones, extrapolated to no smearing, with no zero-point, thermal or entropy terms and no spin–orbit coupling. They hold for this slab and coverage, and the slab's size wasn't varied for this case.", "The face is one ideal slab, without steps, defects or impurities other than any that its description names, and it carries one such molecule in each cell.", "These are calculated steps on ideal slabs, and no forecast of whether or where a film grows, even where the methods agree. A rule that we built on such steps called 22 of 50 published cases of selective deposition rightly (44%), where always saying “no selectivity” gets 25.", "The Mo₂N(001) slab isn't in its lowest form. The values here count from the slab as it was prepared, unless they say otherwise."], "doubts": ["Some of these results are doubtful; see the notes after them."], "binding": {"value": {"quantity": "adsorption energy, which is negative where it binds. With its sign turned it's the barrier to desorption, if none lies in the way of adsorption", "eV": {"r²SCAN+rVV10": -4.08, "optB88-vdW": -3.52, "rev-vdW-DF2": -3.54, "RPBE": -1.56}, "agreement": "The slab's 3 methods with dispersion agree on the sign, and span 0.56 eV, or 14% of r²SCAN+rVV10's value. RPBE, without dispersion, has the same sign as r²SCAN+rVV10."}, "relaxed_poses_above_the_lowest_in_r²SCAN+rVV10_eV": "0.00, 0.00, 0.55, 0.55, 0.59, 0.59. These are the relaxations' own energies, before any search for a lower magnetic state.", "held_by": "4 bonds between its Cl and the face's Mo", "shortest_distances_Å": {"its Cl to the face's Mo": 2.54}, "its_most_stretched_bond": "Hf–Cl, by 8%", "states": {"the surface alone": {"bonded_neighbours_Å": {"Mo94": "N57 1.99, N81 2.14, N82 2.15", "Mo95": "N62 1.99, N86 2.14, N83 2.15"}, "bader_charges_e": {"Mo94": 0.94, "Mo95": 0.94}, "moments_muB": {"cell": 0.0, "Mo94": 0.01, "Mo95": 0.01}, "work_function_eV": 3.78, "d_band_centres_from_the_fermi_level_eV": {"Mo94": -0.63, "Mo95": -0.63}, "cell's_moment_by_method_muB": {"r²SCAN+rVV10": 0.0, "rev-vdW-DF2": 0.0, "optB88-vdW": 0.0, "RPBE": 0.0}, "dipole_e_Å": 0.29}, "the free molecule": {"bonded_neighbours_Å": {"Hf97": "Cl101 2.30, Cl98 2.30, Cl100 2.30, Cl99 2.30"}, "bader_charges_e": {"Hf97": 2.39}, "homo_lumo_gap_eV": {"r²SCAN+rVV10": 5.88}}, "the bound molecule": {"bonded_neighbours_Å": {"Mo94": "N57 2.08, N81 2.19, N82 2.19, Cl99 2.54", "Mo95": "N62 2.08, N86 2.19, N83 2.19, Cl101 2.54", "Hf97": "Cl98 2.47, Cl100 2.47, Cl99 2.49, Cl101 2.49"}, "bader_charges_e": {"Mo94": 0.9, "Mo95": 0.9, "Hf97": 1.87, "sum over the atoms from the gas": -0.79}, "moments_muB": {"cell": -2.55, "Mo94": 0.0, "Mo95": 0.0, "Hf97": 0.0}, "work_function_eV": 4.03, "dipole_e_Å": 0.09}}, "vibrations": {"method": "r²SCAN+rVV10, harmonic, with imaginary wavenumbers written as negative", "moving_atoms": "Cl4Hf", "zero_point_energy_less_the_reactants_eV": 0.03, "wavenumbers_per_cm": [288, 286, 285, 262, 198, 187, 187, 168, 155, 133, 128, 113, 95, 75, 72]}, "positions_Å": "N57 1.50 1.50 10.04; N62 -1.50 4.50 10.04; Mo77 -1.51 1.49 12.05; Mo78 1.51 4.51 12.05; N81 0.00 -0.09 12.24; N82 3.09 3.00 12.24; N83 0.00 6.09 12.24; N86 -3.09 3.01 12.24; Mo94 1.47 1.52 12.12; Mo95 -1.48 4.48 12.12; Hf97 0.00 3.00 14.14; Cl98 -1.72 1.28 14.58; Cl99 1.72 1.28 14.64; Cl100 1.72 4.73 14.57; Cl101 -1.72 4.73 14.64"}, "notes_on_the_binding": ["In optB88-vdW the atoms' moments differ much from r²SCAN+rVV10's in the surface alone and the bound molecule.", "In rev-vdW-DF2 the atoms' moments differ much from r²SCAN+rVV10's in the surface alone and the bound molecule.", "In RPBE the atoms' moments differ much from r²SCAN+rVV10's in the surface alone and the bound molecule."], "reactions": [{"sort": "scission of its Hf–Cl bond", "equation": "HfCl₄ → HfCl₃* + Cl*", "reacting_bonds": {"where_the_path's_search_began": "over one Mo atom", "bonds_to_break": ["Hf97–Cl98"], "pairs_that_the_search_drew_together": ["Hf97–Mo74", "Cl98–Mo74"]}, "outcome": "One saddle was found on the path.", "doubts": ["Some of these results are doubtful; see the notes after them."], "values": [{"quantity": "barrier, from the bound molecule to the highest saddle", "eV": {"r²SCAN+rVV10": 0.88, "optB88-vdW": 0.84, "rev-vdW-DF2": 0.84, "RPBE": 0.95}, "agreement": "The slab's 3 methods with dispersion span 0.04 eV, or 5% of r²SCAN+rVV10's value."}, {"quantity": "energy of the highest saddle, from the reactants apart", "eV": {"r²SCAN+rVV10": -3.2, "optB88-vdW": -2.68, "rev-vdW-DF2": -2.69, "RPBE": -0.61}, "agreement": "The slab's 3 methods with dispersion agree on the sign, and span 0.52 eV, or 16% of r²SCAN+rVV10's value. RPBE, without dispersion, has the same sign as r²SCAN+rVV10."}, {"quantity": "reaction energy with all the products on the surface, from the reactants apart", "eV": {"r²SCAN+rVV10": -3.23, "optB88-vdW": -2.65, "rev-vdW-DF2": -2.67, "RPBE": -0.61}, "agreement": "The slab's 3 methods with dispersion agree on the sign, and span 0.58 eV, or 18% of r²SCAN+rVV10's value. RPBE, without dispersion, has the same sign as r²SCAN+rVV10."}], "notes": ["In the potential, 1 of the 37 paths that were found reached the product with no saddle.", "In optB88-vdW the atoms' moments differ much from r²SCAN+rVV10's in the surface before the step, the path's start, the saddle and the path's end.", "In rev-vdW-DF2 the atoms' moments differ much from r²SCAN+rVV10's in the surface before the step, the path's start, the saddle and the path's end.", "RPBE's values are less sure, since the program warned of the path's end (unconfirmed state).", "In RPBE the atoms' moments differ much from r²SCAN+rVV10's in the surface before the step, the path's start, the saddle and the path's end."], "states": [{"state": "the path's start", "is": "a minimum", "energy_eV": -4.09, "lengths_Å": {"Hf97–Cl98": 2.47, "Hf97–Mo74": 2.99, "Cl98–Mo74": 2.54}, "bonded_neighbours_Å": {"Mo74": "N86 2.19, N87 2.20, Cl98 2.54, Mo71 2.74, Mo66 2.77", "Hf97": "Cl101 2.47, Cl98 2.47, Cl100 2.49, Cl99 2.49", "Cl98": "Hf97 2.47, Mo74 2.54"}, "bader_charges_e": {"Mo74": 0.69, "Hf97": 1.87, "Cl98": -0.66, "sum over the atoms from the gas": -0.79}, "moments_muB": {"cell": -0.06, "Mo74": -0.02, "Hf97": 0.0, "Cl98": 0.0}, "work_function_eV": 4.03, "dipole_e_Å": 0.09, "other_bonds_since_the_reactants": "Mo79–Cl101, Mo92–Cl99 and Mo95–Cl100 formed"}, {"state": "the saddle", "is": "a saddle", "energy_eV": -3.2, "lengths_Å": {"Hf97–Cl98": 4.32, "Hf97–Mo74": 2.93, "Cl98–Mo74": 2.9}, "imaginary_wavenumber_per_cm": 71, "bonded_neighbours_Å": {"Mo74": "N86 2.18, N87 2.18, Mo71 2.66, Mo66 2.86, Cl98 2.90, Hf97 2.93", "Hf97": "Cl99 2.45, Cl100 2.45, Cl101 2.47, Mo74 2.93", "Cl98": "Mo90 2.73, Mo91 2.74, Mo73 2.83, Mo74 2.90"}, "bader_charges_e": {"Mo74": 0.56, "Hf97": 1.72, "Cl98": -0.67, "sum over the atoms from the gas": -0.96}, "moments_muB": {"cell": -0.97, "Mo74": -0.38, "Hf97": -0.11, "Cl98": -0.01}, "work_function_eV": 4.01, "dipole_e_Å": 0.1, "other_bonds_since_the_reactants": "Mo73–Cl98, Mo79–Cl101, Mo90–Cl98, Mo91–Cl98, Mo92–Cl99 and Mo95–Cl100 formed"}, {"state": "the path's end", "is": "a minimum", "energy_eV": -3.23, "lengths_Å": {"Hf97–Cl98": 4.68, "Hf97–Mo74": 2.92, "Cl98–Mo74": 3.26}, "bonded_neighbours_Å": {"Mo74": "N86 2.16, N87 2.16, Mo71 2.60, Mo66 2.87, Hf97 2.92", "Hf97": "Cl99 2.45, Cl100 2.45, Cl101 2.47, Mo74 2.92", "Cl98": "Mo73 2.59, Mo90 2.78, Mo91 2.78"}, "bader_charges_e": {"Mo74": 0.53, "Hf97": 1.71, "Cl98": -0.66, "sum over the atoms from the gas": -0.96}, "moments_muB": {"cell": -1.23, "Mo74": -0.51, "Hf97": -0.17, "Cl98": -0.02}, "work_function_eV": 4.03, "dipole_e_Å": 0.09, "other_bonds_since_the_reactants": "Mo73–Cl98, Mo79–Cl101, Mo90–Cl98, Mo91–Cl98, Mo92–Cl99 and Mo95–Cl100 formed"}], "vibrations_at_its_top": {"method": "r²SCAN+rVV10, harmonic, with imaginary wavenumbers written as negative", "moving_atoms": "Cl4Hf", "zero_point_energy_less_the_reactants_eV": 0.01, "wavenumbers_per_cm": [304, 289, 270, 186, 183, 172, 165, 128, 108, 100, 92, 80, 77, 69, -32]}, "positions_Å": {"the saddle": "Mo66 5.95 2.95 10.23; Mo71 9.00 6.00 10.33; Mo73 4.52 1.52 11.98; Mo74 7.55 4.54 12.00; Mo79 10.53 7.53 12.07; N86 9.01 2.94 12.14; N87 5.94 6.01 12.14; Mo90 7.36 1.47 12.07; Mo91 4.48 4.36 12.07; Mo92 7.55 7.55 12.11; Mo95 10.55 4.55 12.11; Hf97 9.04 6.04 14.03; Cl98 6.00 2.98 13.90; Cl99 7.20 7.52 14.67; Cl100 10.52 4.19 14.67; Cl101 10.74 7.74 14.59", "the path's end": "Mo66 5.96 2.95 10.24; Mo71 8.99 5.99 10.32; Mo73 4.54 1.53 11.98; Mo74 7.57 4.57 11.99; Mo79 10.53 7.53 12.07; N86 8.99 2.95 12.14; N87 5.95 5.99 12.15; Mo90 7.35 1.46 12.08; Mo91 4.46 4.35 12.08; Mo92 7.56 7.55 12.11; Mo95 10.55 4.56 12.11; Hf97 9.04 6.03 14.04; Cl98 5.73 2.72 13.95; Cl99 7.19 7.52 14.66; Cl100 10.52 4.19 14.66; Cl101 10.74 7.74 14.59"}, "notes_on_the_results": {"doubts": ["Its product is only a shoulder just past the saddle, and no settled form of it was found."]}}], "rates": {"about": "Rates are by transition-state theory, from each named method's energies on r²SCAN+rVV10's structures, with a value for each temperature. The spread is the range of the methods' logarithms. rev-vdW-DF2 and optB88-vdW are close kin, so their agreement shows little. Gases are ideal, with their translation, rigid rotation, symmetry number and spin. Calculated vibrations are r²SCAN+rVV10's harmonic ones, of the whole molecule and of the surface's light atoms that it engages. A small imaginary one counts as real, and any under 50 cm⁻¹ is raised to that. Every site is taken to cover 0.2 nm², to match the calculated one, to ignore its neighbours and to trap each molecule that strikes it while it's empty. Desorption follows from that by detailed balance. “At once” marks a constant over kT/h, about 10¹³ s⁻¹, where this theory fails and no spread is given. A reaction's rate is how fast an unreacted site is converted for good, if that were its only reaction. A product can fall back until its by-product leaves, or until a further step uses it up, which is assumed to take a second. Only the time that a site spends unreacted is counted, so a rate can exceed that step's. The rate includes the wait for a molecule, so it can't exceed the collisions, and methods that all reach that limit may still differ on the barrier. Tunnelling, other conformers and a weakly bound molecule's free gliding are left out, so the spread isn't the whole error. These are single steps on an ideal face, and not rates of growth.", "celsius": [150, 250, 350, 450], "gas_pressure_Pa": 10, "log10_collisions_with_a_site_per_second": [4.2, 4.1, 4.1, 4.0], "the_whole_molecule": {"vibrations": "calculated", "entropy_of_adsorption_J_per_mol_K_at_250_C_and_1_bar": -202, "desorption": {"log10_prefactor_per_second_at_250_C": 18.5, "arrhenius_activation_energy_eV_at_250_C": {"r²SCAN+rVV10": 3.97, "rev-vdW-DF2": 3.43, "optB88-vdW": 3.41}, "log10_rate_constant_per_second": {"r²SCAN+rVV10": [-28.8, -19.8, -13.6, -9.2], "rev-vdW-DF2": [-22.4, -14.5, -9.3, -5.5], "optB88-vdW": [-22.2, -14.4, -9.1, -5.4], "spread": [6.6, 5.4, 4.5, 3.8]}}, "log10_share_of_sites_taken_if_it_did_not_react": {"r²SCAN+rVV10": [0.0, 0.0, 0.0, 0.0], "rev-vdW-DF2": [0.0, 0.0, 0.0, 0.0], "optB88-vdW": [0.0, 0.0, 0.0, 0.0], "spread": [0.0, 0.0, 0.0, 0.0]}}, "reactions": [{"equation": "HfCl₄ → HfCl₃* + Cl*", "note": "By r²SCAN+rVV10 at 150 °C its product mostly falls back, so its rate rests on the assumed further step, and would be higher if that is quicker, as when its parts move apart on the metal or one of them desorbs.", "vibrations": "calculated", "over_its_transition_state_from_the_bound_molecule": {"log10_prefactor_per_second_at_250_C": 13.4, "arrhenius_activation_energy_eV_at_250_C": {"r²SCAN+rVV10": 0.87, "rev-vdW-DF2": 0.84, "optB88-vdW": 0.84}, "log10_rate_constant_per_second": {"r²SCAN+rVV10": [3.0, 5.0, 6.3, 7.3], "rev-vdW-DF2": [3.4, 5.3, 6.6, 7.6], "optB88-vdW": [3.4, 5.3, 6.6, 7.6], "spread": [0.4, 0.3, 0.3, 0.3]}}, "log10_reverse_rate_constant_per_second": {"r²SCAN+rVV10": [12.1, 12.1, 12.2, 12.2], "rev-vdW-DF2": [12.7, 12.6, 12.6, 12.6], "optB88-vdW": [12.7, 12.7, 12.6, 12.6], "spread": [0.6, 0.6, 0.4, 0.4]}, "log10_rate_of_first_reaching_its_product_per_site_per_second": {"r²SCAN+rVV10": [3.0, 4.1, 4.1, 4.0], "rev-vdW-DF2": [3.3, 4.1, 4.1, 4.0], "optB88-vdW": [3.3, 4.1, 4.1, 4.0], "spread": [0.3, 0.0, 0.0, 0.0]}, "log10_rate_per_site_per_second": {"r²SCAN+rVV10": [-9.1, -7.2, -5.9, -4.9], "rev-vdW-DF2": [-9.3, -7.3, -6.0, -5.0], "optB88-vdW": [-9.3, -7.4, -6.0, -5.0], "spread": [0.2, 0.2, 0.1, 0.1]}}]}, "notes_on_the_results": {"doubts": ["In r²SCAN+rVV10 this slab is slightly lower with weak magnetic moments, which may be an artefact of the functional."]}, "run_times": ["placing of the adsorbate's starts, by geometry alone: 3 s on 4 vCPUs (AMD EPYC).", "relaxations with a learned potential, and not DFT, 2 runs (101 atoms): 2 to 29 s each on one shared H100.", "anneals by molecular dynamics, and relaxations with a learned potential, and not DFT, 2 runs (101 atoms): 40 to 42 s each on one shared H100.", "search for poses with the learned potential PET-MAD-S 1.6.0 and D3 (101 atoms): 1,603 s on 16 vCPUs (AMD EPYC).", "r²SCAN+rVV10 relaxation, with the learned potential PET-MAD choosing the steps, 7 runs (96 to 101 atoms): 494 to 2,050 s each on 16 vCPUs (AMD EPYC, Intel Xeon).", "a run of the DFT code that needed more memory, 2 runs (96 to 101 atoms): 1,759 to 13,740 s each on 16 vCPUs (AMD EPYC, Intel Xeon).", "r²SCAN+rVV10 single point, with a search for lower electronic states, 7 runs (96 to 101 atoms): 1,612 to 11,768 s each on 32 vCPUs (AMD EPYC, Intel Xeon).", "r²SCAN+rVV10 relaxation of a molecule in the DFT code, with the learned potential PET-MAD choosing the steps (5 atoms): 25 s on 8 vCPUs (AMD EPYC).", "r²SCAN+rVV10 single point of a molecule in the DFT code, with a search for lower electronic states (5 atoms): 30 s on 8 vCPUs (AMD EPYC).", "r²SCAN+rVV10 relaxation, with the learned potential PET-MAD choosing the steps (101 atoms): 3,287 s on 32 vCPUs (Intel Xeon).", "search for the step's paths with the learned potential PET-MAD and D3(BJ) (101 atoms): 1,247 s on 16 vCPUs (Intel Xeon).", "r²SCAN+rVV10 search for saddles and their ends in the DFT code, with the learned potential PET-MAD choosing the steps, 2 runs (101 atoms): 7,271 to 56,613 s each on 32 vCPUs (AMD EPYC, Intel Xeon).", "r²SCAN+rVV10 single point, with a search for lower electronic states (101 atoms): 7,589 s on 16 vCPUs (AMD EPYC).", "rev-vdW-DF2 single point of a molecule in the DFT code, with a search for lower electronic states (5 atoms): 24 s on 8 vCPUs (AMD EPYC).", "optB88-vdW single point of a molecule in the DFT code, with a search for lower electronic states (5 atoms): 24 s on 8 vCPUs (AMD EPYC).", "RPBE single point of a molecule in the DFT code, with a search for lower electronic states (5 atoms): 12 s on 8 vCPUs (AMD EPYC).", "rev-vdW-DF2 single point, with a search for lower electronic states, 2 runs (96 to 101 atoms): 354 to 505 s each on 32 vCPUs (AMD EPYC, Intel Xeon).", "optB88-vdW single point, with a search for lower electronic states, 2 runs (96 to 101 atoms): 233 to 531 s each on 32 vCPUs (AMD EPYC, Intel Xeon).", "RPBE single point, with a search for lower electronic states, 2 runs (96 to 101 atoms): 231 to 319 s each on 32 vCPUs (AMD EPYC).", "rev-vdW-DF2 single points on 3 structures in the DFT code, with a search for lower electronic states (101 atoms): 1,518 s on 32 vCPUs (AMD EPYC).", "optB88-vdW single points on 3 structures in the DFT code, with a search for lower electronic states (101 atoms): 2,671 s on 32 vCPUs (Intel Xeon).", "RPBE single points on 3 structures in the DFT code, with a search for lower electronic states (101 atoms): 1,496 s on 32 vCPUs (AMD EPYC).", "r²SCAN+rVV10 force constants by finite differences in the DFT code, 3 runs (101 atoms): 2,251 to 3,101 s each on 32 vCPUs (AMD EPYC).", "r²SCAN+rVV10 force constants by finite differences in the DFT code (5 atoms): 136 s on 8 vCPUs (Intel Xeon)."]}